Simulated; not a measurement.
{"formula": "Al2SbAs", "space_group": "I-42d", "property": "Seebeck coefficient against doping and temperature", "of": {"carriers": "electrons"}, "method": {"name": "Boltzmann equation at a constant relaxation time, on r²SCAN's bands with spin–orbit coupling and without rVV10", "program": "The DFT code and BoltzTraP2 26.3.1"}, "notes": ["BoltzTraP2 interpolated the bands from 224 k-points that symmetry leaves distinct, and misses further points near the edges by about 1 meV.", "Each mass is that of one parabolic band with as many electrons and the same conductivity or Seebeck coefficient.", "The values without an axis are for grains of all orientations side by side.", "While one sign of carrier conducts, the coefficient depends on how the relaxation time changes with energy, and not on its length. The second set of values has scattering in proportion to the density of states, which in doped crystals missed measurements by more, nearly always falling short, and sometimes had the wrong sign.", "Doping only moves the Fermi level in the static crystal's bands, which is crude at 10²¹ per cm³. Phonon drag and polarons are left out, and whether the crystal can be so doped or so heated isn't calculated.", "The remaining notes are on the crystal's structure and ground state.", "The gap in r²SCAN+rVV10 is typically 20 to 30% too narrow, by our tests.", "With spin–orbit coupling a gap in r²SCAN+rVV10 is usually too narrow, so it needn't be nearer the real one than the gap without."], "caution": "Some of these results are doubtful; see the notes after them.", "values": {"net_doping_per_cm3": [1e+18, 1e+19, 1e+20, 1e+21], "seebeck_coefficient_microvolt_per_K": {"300 K": [-477, -281, -112, -31], "600 K": [-570, -373, -187, -65], "900 K": [-630, -432, -242, -101]}, "seebeck_coefficient_with_scattering_by_density_of_states_microvolt_per_K": {"300 K": [-424, -232, -73, -15], "600 K": [-513, -316, -135, -30], "900 K": [-566, -369, -180, -46]}, "seebeck_coefficient_by_axis_microvolt_per_K": {"a": {"300 K": [-476, -281, -112, -34], "600 K": [-571, -374, -189, -68], "900 K": [-633, -435, -245, -103]}, "c": {"300 K": [-479, -283, -112, -25], "600 K": [-568, -370, -183, -57], "900 K": [-623, -426, -234, -94]}}, "conductivity_over_relaxation_time_1e18_per_ohm_m_s": {"300 K": [0.078, 0.78, 7.5, 58], "600 K": [0.073, 0.73, 7.0, 57], "900 K": [0.068, 0.68, 6.6, 57]}, "conductivity_over_relaxation_time_by_axis_1e18_per_ohm_m_s": {"a": {"300 K": [0.082, 0.81, 7.7, 63], "600 K": [0.076, 0.76, 7.3, 63], "900 K": [0.072, 0.72, 7.0, 62]}, "c": {"300 K": [0.072, 0.72, 6.9, 47], "600 K": [0.067, 0.67, 6.5, 47], "900 K": [0.062, 0.61, 5.9, 46]}}, "undoped_seebeck_coefficient_microvolt_per_K": {"900 K": -200}, "undoped_seebeck_coefficient_with_scattering_by_density_of_states_microvolt_per_K": {"900 K": -226}, "undoped_seebeck_coefficient_by_axis_microvolt_per_K": {"a": {"900 K": -236}, "c": {"900 K": -121}}, "undoped_conductivity_over_relaxation_time_1e18_per_ohm_m_s": {"900 K": 0.0013}, "undoped_conductivity_over_relaxation_time_by_axis_1e18_per_ohm_m_s": {"a": {"900 K": 0.0013}, "c": {"900 K": 0.0012}}, "undoped_carriers_of_each_sign_per_cm3": {"900 K": 1.1e+16}, "fermi_level_above_the_conduction_band_bottom_eV": {"300 K": [-0.08, -0.01, 0.08, 0.34], "600 K": [-0.21, -0.09, 0.05, 0.34], "900 K": [-0.37, -0.19, 0.01, 0.32]}, "conductivity_mass_in_electron_masses": {"300 K": [0.36, 0.36, 0.38, 0.49], "600 K": [0.39, 0.39, 0.4, 0.49], "900 K": [0.41, 0.41, 0.42, 0.49]}, "seebeck_mass_in_electron_masses": {"300 K": [0.88, 0.88, 0.89, 1.0], "600 K": [0.91, 0.91, 0.93, 1.1], "900 K": [0.96, 0.96, 0.98, 1.2]}, "highest_power_factor_over_relaxation_time_1e10_W_per_m_K2_s": {"300 K": 9.5, "600 K": 27, "900 K": 58}, "doping_at_that_power_factor_per_cm3": {"300 K": 7e+19, "600 K": 3e+20, "900 K": 1e+21}, "seebeck_coefficient_at_that_power_factor_microvolt_per_K": {"300 K": -138, "600 K": -126, "900 K": -101}, "gap_of_these_bands_eV": 1.43}, "structure": {"cell": {"a": 5.914, "c": 11.784}, "sites": [["Al", "8d", 0.2763, 0.25, 0.125], ["Sb", "4a", 0, 0, 0], ["As", "4b", 0, 0, 0.5]], "relaxed_in": "r²SCAN+rVV10", "starting_structure": "a calculated one from the Alexandria database"}, "ground_state": {"method": "r²SCAN+rVV10", "program": "dft", "energy_above_hull_meV_per_atom": 18, "magnetic_order": "none"}, "notes_on_the_results": {"notes": ["The bands have a gap of 1.43 eV, against a gap of 1.56 eV without spin–orbit coupling.", "Within 0.3 eV of their bottom, the conduction bands have minima at Γ (one valley) and at the zone-boundary point k = (0, 0, 1) (one valley, shared by 2 bands). Here k is in the reciprocal axes of the conventional cell. Valleys with a barrier of under 15 meV between them count as one.", "The undoped values hang on the gap, and the coefficient above all on the assumption that electrons and holes have the same relaxation time. At 900 K they hold only for a perfect crystal, since a real one's defects can outnumber so few carriers. At 300 and 600 K the gap is too wide for the sums to give them.", "The highest power factor is sought among the dopings of 10¹⁷ to 10²¹ per cm³ that give the coefficient the carriers' own sign, and leave the Fermi level within 0.5 eV of the gap. At 900 K it is still rising at one of those limits."], "on_the_method": {"known_error": "In our only tests with gaps over 1 eV in r²SCAN, on three oxides and TiCoSb, whose gaps reach 2.2 eV, it fell short of all 14 measured coefficients, typically by a third."}}, "run_times": {"this_property": ["r²SCAN single point, 2 runs (8 atoms): 6 s (75 k-points) and 6 s (200 k-points) on 4 vCPUs.", "r²SCAN single point with band energies, 2 runs (8 atoms, 75 k-points): 7 s (bands at 49 k-points) and 7 s (bands at 23 k-points) on 4 vCPUs.", "r²SCAN+SOC single point with band energies, 4 runs (8 atoms, 75 k-points): from 10 s (bands at 16 k-points) to 33 s (bands at 104 k-points) on 16 vCPUs (AMD EPYC), summing to 87 s.", "BoltzTraP2, band interpolation and Boltzmann transport (8 atoms, 20 bands, 224 irreducible k-points): 15 s on 4 vCPUs (AMD EPYC).", "BoltzTraP2, band interpolation and search for valleys (8 atoms, 20 bands, 224 irreducible k-points): 12 s on 4 vCPUs (AMD EPYC).", "Together these used 27 vCPU-minutes."]}}